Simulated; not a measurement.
{"formula": "LaAlO3", "space_group": "R-3c", "property": "the elastic constants, and the bulk, shear and Young's moduli, in a hybrid", "method": {"name": "small strains in a hybrid, starting from the crystal as relaxed in B3LYP", "program": "dft", "run_in": "B3LYP", "as_run": ["The DFT code strained the relaxed crystal in B3LYP. Its stresses are corrected for a coarse k-mesh by runs of r²SCAN."], "in_general": "The crystal is strained slightly along each independent direction, in the hybrid that relaxed it and its own magnetic order. Each cell's atoms are relaxed on a coarse k-mesh, and r²SCAN's change of stress on a fine one corrects for that, except in a magnetic or correlated insulator, or where a strain nearly closes r²SCAN's gap. The moduli are Hill's means at 0 K. The DFT code relaxes the crystal and each strained cell's atoms, and gives the stresses. Our own scripts combine them and fit the constants."}, "notes": ["The DFT code strained the relaxed crystal in B3LYP. Its stresses are corrected for a coarse k-mesh by runs of r²SCAN."], "values": {"bulk_modulus_in_GPa": 189, "shear_modulus_in_GPa": 108, "Young's_modulus_in_GPa": 272}, "structure": {"cell": {"a": 5.412, "c": 13.195}, "sites": [["La", "6a", 0, 0, 0.25], ["Al", "6b", 0, 0, 0], ["O", "18e", 0.4632, 0, 0.25]], "relaxed_in": "B3LYP", "starting_structure": "a measured one from the Crystallography Open Database"}, "notes_on_the_results": {"notes": ["Elastic constants in GPa (atoms relaxed under strains of about 1%, x along a and y in the plane of a and b): C₁₁ = 344, C₁₂ = 126, C₁₃ = 95.7, C₃₃ = 382, C₄₄ = 115, C₁₄ = 49.7.", "A polycrystal, by Hill's mean: bulk modulus 189 GPa, shear modulus 108 GPa, Young's modulus 272 GPa, Poisson's ratio 0.26.", "Held at B3LYP's lattice and not its own, and with its atoms relaxed, r²SCAN gives a bulk modulus of 182 GPa and a shear modulus of 109 GPa."]}, "run_times": {"this_calculation": ["r²SCAN relaxation in a fixed cell for the elastic constants (10 atoms, 196 k-points, 3 steps): 7 s on 4 vCPUs (AMD EPYC).", "r²SCAN relaxation in a fixed cell for the elastic constants, 4 runs (10 atoms, 196 k-points): from 8 s (6 steps) to 17 s (5 steps) on 16 vCPUs, summing to 47 s.", "B3LYP relaxation in a fixed cell for the elastic constants, 4 runs (10 atoms, 3×3×3 k-mesh): from 6 s (3 steps) to 14 s (4 steps) on 16 vCPUs, summing to 36 s.", "r²SCAN single point for the elastic constants, 8 runs (10 atoms): from 2 s (3×3×3 k-mesh) to 6 s (196 k-points) on 4 vCPUs (AMD EPYC), summing to 30 s.", "Together these used 25 vCPU-minutes."]}}